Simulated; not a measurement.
{"formula": "C6H5IO", "space_group": "P2_1/c", "property": "Bader charges", "method": {"name": "r²SCAN+rVV10, with Bader's analysis of the density", "program": "our DFT code", "known_error": "In our tests on over 100 crystals, our DFT code's and VASP's mean charges of an element differed by 0.01 e in the median, and by about 0.3 e at most, in perchlorates, where our DFT code's match a calculation with all the electrons."}, "notes": ["Sites are numbered by element in the order of the structure's list, and are given only where an element's atoms differ by 0.05 e or more.", "A Bader charge is not an oxidation state: in a salt it's usually smaller, and in an alloy it also counts how the atoms share the space.", "Our own script averages the atoms' charges, and gives any maximum of the density on a bond between two like atoms of a non-metal or metalloid to those atoms.", "The values leave out spin–orbit coupling.", "The remaining notes are on the crystal's structure and ground state.", "The gap in r²SCAN+rVV10 is typically 20 to 30% too narrow, by our tests."], "values": {"mean_charges_e": {"C": -0.08, "H": 0.07, "O": -1.1, "I": 1.2}, "charges_of_unlike_sites_e": {"C1": -0.05, "C2": -0.05, "C3": -0.04, "C4": -0.01, "C5": -0.02, "C6": -0.28, "H1": 0.04, "H2": 0.04, "H3": 0.08, "H4": 0.08, "H5": 0.12}, "mean_basin_volumes_Å3": {"C": 11.3, "H": 6.3, "O": 15.2, "I": 28.3}}, "structure": {"cell": {"a": 14.204, "b": 5.72, "c": 7.291, "beta": 100.33}, "sites": [["C", "4e", 0.1153, 0.1031, 0.365], ["C", "4e", 0.1172, 0.6143, 0.9515], ["C", "4e", 0.2005, 0.2163, 0.3517], ["C", "4e", 0.2042, 0.7208, 0.023], ["C", "4e", 0.2881, 0.1131, 0.4241], ["C", "4e", 0.2885, 0.6055, 1.0073], ["H", "4e", 0.0474, 0.1846, 0.3082], ["H", "4e", 0.0511, 0.7023, 0.9643], ["H", "4e", 0.2001, 0.1146, 0.7845], ["H", "4e", 0.2058, 0.6101, 0.5902], ["H", "4e", 0.3535, 0.2059, 0.4131], ["O", "4e", 0.4093, 0.5676, 0.3566], ["I", "4e", 0.4202, 0.7298, 0.6075]], "relaxed_in": "r²SCAN+rVV10", "starting_structure": "a measured one from the Crystallography Open Database"}, "ground_state": {"method": "r²SCAN+rVV10", "program": "our DFT code", "energy_above_hull_meV_per_atom": 383, "magnetic_order": "none"}, "notes_on_the_results": {"notes": ["The remaining notes are on the crystal's structure and ground state.", "Another structure of this formula, a measured one (COD 4508672) in space group P2_12_12_1, made of separate C₆H₅OI molecules, lies 172 meV per atom below the crystal."]}, "run_times": {"this_property": ["Our DFT code, r²SCAN+rVV10 single point with Bader charges (52 atoms, 64 k-points): 26 s on 16 vCPUs (AMD EPYC)."]}}